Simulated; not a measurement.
{"formula": "Gd5Au2Sb", "space_group": "I4/mcm", "property": "surface energy and work function", "of": {"face": "(1 1 0)", "terminations": ["half a plane of Gd, with Gd2Sb2 at 0.98 Å beneath it as cut", "half a plane of Gd, with Au at 0.35 Å beneath it as cut"]}, "method": {"name": "r²SCAN on a slab", "program": "dft", "known_error": "In our r²SCAN tests on four faces of Fe and Ni, work functions were 0.25 to 1.0 eV too low, and Fe's mean surface energy matched measurement; other magnets' are untested."}, "notes": ["The slab was started in the crystal's magnetic order, and no other was tried at the face.", "The surface stress is rough: in our test on one face of a metal, it went from 0.8 to 1.9 N/m with the mesh and the thickness.", "The moments are sizes, for each element's outermost atoms, however deep those lie. Each is within a sphere whose radius is about 0.4 of its atom's shortest bond, so a change in that bond at the face changes the value by that alone.", "The cut leaves half of one plane on each side, and a face that ends in a whole plane can have very different values.", "The cut breaks 12.8 Gd–Gd (3.54 to 3.91 Å), 11.5 Gd–Au (3.07 to 3.09 Å) and 7.7 Gd–Sb (3.31 Å) bonds per nm², for the two new faces together.", "The slab's two sides differ, so its energy and stress are their means, and any pair of numbers is in the order of the terminations.", "The slab is bare and stoichiometric. A learned potential (PET-OMat, with Tb for Gd) chose its cut and starting positions, from which r²SCAN relaxed it, with its middle held. A reconstruction may have been missed, and no other thickness was tried.", "The values leave out spin–orbit coupling.", "The remaining notes are on the crystal's structure and ground state.", "r²SCAN can choose the wrong magnetic order in a metal."], "structure": {"cell": {"a": 7.901, "c": 13.987}, "sites": [["Gd", "4c", 0, 0, 0], ["Gd", "16l", 0.1624, 0.6624, 0.1447], ["Au", "8h", 0.3691, 0.8691, 0], ["Sb", "4a", 0, 0, 0.25]], "relaxed_in": "r²SCAN", "starting_structure": "a calculated one from the Open Quantum Materials Database", "slab": {"atoms": 64, "thickness_A": 11.2, "surface_cell": {"a": 11.17, "b": 13.99, "gamma": 90.0}}}, "values": {"mean_surface_energy_J_per_m2": 1.06, "work_function_eV": [3.06, 3.35], "mean_tensile_surface_stress_averaged_over_directions_N_per_m": 1.1, "outer_atoms_move_out_from_slab_middle_A": [{"Gd": -0.31}, {"Gd": -0.32}], "moment_within_spheres_of_topmost_atoms_μB": [{"Gd": 7.35}, {"Gd": 7.4}], "their_moment_within_spheres_in_the_crystal_μB": [{"Gd": 7.39}, {"Gd": 7.39}]}, "ground_state": {"method": "r²SCAN", "program": "dft", "energy_above_hull_meV_per_atom": 12, "magnetic_order": "ferromagnetic"}, "notes_on_the_results": {"notes": ["Another cut of this face gives 1.1 J/m², as the mean of its two sides."]}, "run_times": {"this_property": ["The learned potential PET-OMat, first guess at the structure, which DFT may not use (16 atoms): 13 s on 4 vCPUs (AMD EPYC).", "The learned potential PET-OMat, screening and relaxations of candidate slabs, 3 runs (at most 96 atoms): from 66 s (1 face) to 3.4 min (13 faces) on 16 vCPUs (AMD EPYC), summing to 6.0 min.", "r²SCAN relaxation in a fixed cell, 6 runs (spin-polarised, cell with vacuum): from 2.2 min (32 atoms, 25 k-points, 5 steps) to 16 min (64 atoms, 15 k-points, 6 steps) on 16 vCPUs (Intel Xeon), summing to 48 min.", "r²SCAN single point, 11 runs (spin-polarised): from 1.7 min to 18 min (both of those: 32 atoms, 49 k-points, cell with vacuum) on 16 vCPUs, summing to 86 min.", "Together these used 37 vCPU-hours.", "These runs were for 6 cuts of its faces together."]}}